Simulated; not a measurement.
{"formula": "MnFe3Te4", "space_group": "Cm", "property": "infrared spectrum", "method": {"name": "r²SCAN+U (U = 2.5 eV on Fe and 1.7 eV on Mn), from the harmonic vibrations at Γ and the Born charges, with those charges from Berry phases, and with the electronic permittivity in HSE06", "program": "dft", "known_error": "In our tests of r²SCAN on 200 measured infrared and Raman lines of 41 crystals, half of the frequencies were within 1.6% and nine in ten within 7%, soft ones worst, but no intensity was compared with a measurement; none of those tests was on a magnet or was in r²SCAN+U."}, "notes": ["By symmetry, the optical modes are 12A′ + 9A″, seen in both Raman and infrared spectra.", "Only a few kinds of bond are examined in naming a mode's motion, so it may also stretch others.", "The lines are at their harmonic, transverse frequencies. Stability away from Γ wasn't calculated. Intensities are areas, averaged over directions and for a mole of the formula as it's written. A relative one has the largest as 100. Brackets give the direction of the field that is absorbed. Only the main shares of the kinetic energy are given.", "The values leave out spin–orbit coupling.", "The remaining notes are on the crystal's structure and ground state.", "r²SCAN's large moments can open a gap in a chalcogenide or pnictide of Fe, Co or Ni that is really a metal, as FeSe is, though a real gap may also be over twice as wide.", "r²SCAN can choose the wrong magnetic order, or give one to a crystal that really has none."], "caution": "Some of these results are doubtful; see the notes after them.", "structure": {"cell": {"a": 8.335, "b": 8.451, "c": 6.155, "beta": 91.94}, "sites": [["Mn", "2a", 0, 0, 0], ["Fe", "2a", 0.0187, 0, 0.5086], ["Fe", "4b", 0.2696, 0.2561, 0.0052], ["Te", "2a", 0.2694, 0, 0.2554], ["Te", "2a", 0.7511, 0, 0.2734], ["Te", "4b", 0.0135, 0.2598, 0.742]], "relaxed_in": "r²SCAN", "starting_structure": "a guess, made by putting other elements into a known structure and scaling its cell"}, "values": {"infrared_active_lines": 21, "strongest_line_cm-1": 183, "its_intensity_km_per_mol": 183, "total_intensity_km_per_mol": 806, "highest_polar_longitudinal_frequency_cm-1": 222, "lines": [{"frequency_cm-1": 48, "symmetry": "A″ (∥ b)", "relative_intensity": 0, "raman_active": true, "kinetic_energy": "Te 64%, Fe 36%"}, {"frequency_cm-1": 50, "symmetry": "A′ (⊥ b)", "relative_intensity": 0, "raman_active": true, "kinetic_energy": "Te 64%, Fe 36%"}, {"frequency_cm-1": 53, "symmetry": "A″ (∥ b)", "relative_intensity": 0, "raman_active": true, "kinetic_energy": "Te 67%, Fe 33%"}, {"frequency_cm-1": 80, "symmetry": "A″ (∥ b)", "relative_intensity": 0, "raman_active": true, "kinetic_energy": "Te 80%"}, {"frequency_cm-1": 81, "symmetry": "A′ (⊥ b)", "relative_intensity": 0, "raman_active": true, "kinetic_energy": "Te 80%"}, {"frequency_cm-1": 85, "symmetry": "A′ (⊥ b)", "relative_intensity": 0, "raman_active": true, "kinetic_energy": "Te 83%"}, {"frequency_cm-1": 122, "symmetry": "A′ (⊥ b)", "relative_intensity": 0, "raman_active": true, "kinetic_energy": "Te 99%"}, {"frequency_cm-1": 122, "symmetry": "A″ (∥ b)", "relative_intensity": 0, "raman_active": true, "kinetic_energy": "Te 96%"}, {"frequency_cm-1": 126, "symmetry": "A′ (⊥ b)", "relative_intensity": 0, "raman_active": true, "kinetic_energy": "Te 99%"}, {"frequency_cm-1": 146, "symmetry": "A″ (∥ b)", "relative_intensity": 26, "raman_active": true, "kinetic_energy": "Mn 47%, Fe 46%", "motion": "stretches Mn–Te and Fe–Te"}, {"frequency_cm-1": 148, "symmetry": "A′ (⊥ b)", "relative_intensity": 26, "raman_active": true, "kinetic_energy": "Mn 49%, Fe 45%", "motion": "stretches Mn–Te and Fe–Te"}, {"frequency_cm-1": 152, "symmetry": "A′ (⊥ b)", "relative_intensity": 24, "raman_active": true, "kinetic_energy": "Fe 54%, Mn 41%"}, {"frequency_cm-1": 171, "symmetry": "A″ (∥ b)", "relative_intensity": 2, "raman_active": true, "kinetic_energy": "Fe 64%, Te 36%", "motion": "stretches Fe–Te"}, {"frequency_cm-1": 174, "symmetry": "A′ (⊥ b)", "relative_intensity": 20, "raman_active": true, "kinetic_energy": "Fe 63%, Te 35%", "motion": "stretches Fe–Te"}, {"frequency_cm-1": 178, "symmetry": "A″ (∥ b)", "relative_intensity": 94, "raman_active": true, "kinetic_energy": "Fe 70%, Te 30%", "motion": "stretches Fe–Te"}, {"frequency_cm-1": 183, "symmetry": "A′ (⊥ b)", "relative_intensity": 100, "raman_active": true, "kinetic_energy": "Fe 71%, Te 27%", "motion": "stretches Fe–Te"}, {"frequency_cm-1": 186, "symmetry": "A″ (∥ b)", "relative_intensity": 22, "raman_active": true, "kinetic_energy": "Fe 66%, Te 28%", "motion": "stretches Fe–Te"}, {"frequency_cm-1": 188, "symmetry": "A′ (⊥ b)", "relative_intensity": 79, "raman_active": true, "kinetic_energy": "Fe 68%, Te 23%", "motion": "stretches Fe–Te"}, {"frequency_cm-1": 214, "symmetry": "A″ (∥ b)", "relative_intensity": 14, "raman_active": true, "kinetic_energy": "Fe 49%, Mn 31%, Te 20%"}, {"frequency_cm-1": 215, "symmetry": "A′ (⊥ b)", "relative_intensity": 21, "raman_active": true, "kinetic_energy": "Fe 54%, Mn 27%, Te 20%", "motion": "stretches Fe–Te and Mn–Te"}, {"frequency_cm-1": 219, "symmetry": "A′ (⊥ b)", "relative_intensity": 11, "raman_active": true, "kinetic_energy": "Fe 42%, Mn 38%, Te 20%", "motion": "stretches Mn–Te and Fe–Te"}]}, "ground_state": {"method": "r²SCAN", "program": "dft", "energy_above_hull_meV_per_atom": 107, "magnetic_order": "antiferromagnetic", "kind_of_order_is_decided_in_this_method": false}, "notes_on_the_results": {"notes": ["In r²SCAN the gap is under 0.3 eV, so the crystal was relaxed again in r²SCAN+U, with a U of 2.5 eV on Fe and 1.7 eV on Mn. These results are for that crystal, and the structure that is given is the one from which it began. The new cell is 10.0% larger, and its gap on the k-mesh is 1.19 eV. In our tests HSE06's electronic permittivity was 5% below the measured one in MnO, and 7 to 25% below PBEsol+U's in four oxides.", "The second strongest line, at 178 cm⁻¹, is 94% as strong as the strongest, so a small error could make them change places.", "The Born charges, as means over directions and each element's atoms, are 1.66 for Fe, 1.28 for Mn and −1.57 for Te. A line's dipole needn't follow from the mean Born charges, since their principal values run from 1.17 to 2.52 for Fe and from −2.05 to −0.84 for Te.", "In r²SCAN+U the crystal relaxed again to a volume 10% larger than the given structure's. So the given structure's own values may differ.", "The remaining notes are on the crystal's structure and ground state.", "The crystal's relaxation began in space group P-43m with 8 atoms in the primitive cell, and didn't keep that symmetry.", "The magnetic order is undecided, since the states that were compared may fill their orbitals differently."]}, "run_times": {"this_property": ["r²SCAN+U single point, 4 runs (16 atoms, spin-polarised): from 13 s (12 k-points, light settings) to 45 s (24 k-points) on 4 vCPUs (AMD EPYC), summing to 90 s.", "r²SCAN+U single point (16 atoms, 90 k-points, spin-polarised): 39 s on 16 vCPUs (AMD EPYC).", "r²SCAN+U search for the lowest filling of the orbitals, 2 runs (16 atoms, 8 k-points, spin-polarised, light settings): 27 to 94 s each on 4 vCPUs (AMD EPYC).", "r²SCAN+U relaxation (16 atoms, 54 k-points, spin-polarised, 6 steps): 68 s on 16 vCPUs (Intel Xeon).", "r²SCAN+U single point with band energies, 3 runs (16 atoms, 90 k-points, spin-polarised): from 30 s (bands at 10 k-points) to 73 s (bands at 74 k-points) on 16 vCPUs (AMD EPYC), summing to 2.3 min.", "r²SCAN+U finite-difference Γ-point phonons with their ground state (16 atoms, 54 k-points, spin-polarised): 20 min on 16 vCPUs (AMD EPYC).", "r²SCAN+U single point with Berry-phase polarisation, 29 runs (16 atoms, 150 k-points, spin-polarised): 55 s to 4.7 min each on 16 vCPUs, summing to 74 min.", "HSE06 single point (16 atoms, 16 k-points, spin-polarised): 50 min on 16 vCPUs (AMD EPYC).", "HSE06 DFPT permittivity and Born charges with their ground state (16 atoms, 16 k-points, further k-points of its own for the field's response, spin-polarised): 54 min on 32 vCPUs (Intel Xeon).", "Together these used 68 vCPU-hours."]}}